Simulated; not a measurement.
{"molecule": "AlCl3(PH3)", "what": "The cross section and rate for the ionisation of trichloro(phosphine)aluminium by electrons, with its polarisability, in the gas", "formula": "H3AlCl3P", "ligands": {"PH3": "phosphine"}, "about": "Each species is calculated as one molecule in vacuum, in its lowest form found. Molecules are chosen to fill series, and some have never been made.", "series": ["The ions of MCl3(PH3), in the gas", "The ions of Al(PH3)X3, in the gas", "The ions of AlCl3L (L neutral), in the gas", "The ions of AlClₙ(PH3), in the gas"], "method": {"structure": "The lowest form found of the neutral, a singlet, from starts that the learned potential OrbMol-v2 proposed. It was relaxed in ωB97X-D3(BJ), in PySCF.", "cross_section": "The binary-encounter-Bethe (BEB) model of Kim and Rudd (Phys. Rev. A 50, 3954), a formula with no fitted constant, on the binding and kinetic energies of Hartree–Fock orbitals from PySCF 2.15.1. Those are in def2-TZVP. The level with the largest share (95%) of the orbital that ωB97X-D3(BJ)'s ion lacks is moved to ωB97M-V's vertical ionisation energy, as is any that lies above that, and the others keep Hartree–Fock's energies, which are often too deep. The rates depend strongly on those levels, so they're rougher than the peak. It's the total over all the ions that a collision gives, but leaves out excitation followed by autoionisation. Orbitals of like energies are listed together. Atoms beyond Ne have that basis uncontracted, and SBKJC core potentials, after Huo and Kim (Chem. Phys. Lett. 319, 576). Ionisation from those cores is left out.", "on_G₀W₀'s_levels": "The same sum, on ωB97X-D3(BJ)'s orbitals in that basis, with their binding energies from PySCF's G₀W₀ (density-fitted, by analytic continuation), and with no level moved. Each estimates a band of the photoelectron spectrum, without spin–orbit coupling, though beyond about 20 eV a real band often breaks up into satellites. Levels that DFT puts deeper than 40 eV only keep DFT's energies, and are marked so. A level's make-up is Löwdin's, in the free atoms' orbitals.", "dipole_and_polarisability": "ωB97M-V without its VV10 term, in PySCF, with all electrons in x2c-TZVPPall and diffuse functions. The polarisability is the electronic part alone, from the dipole in small static fields."}, "checks_against_measurements": ["On 13 measured peak cross sections of main-group molecules (etchants, CO2 and halides of Si, Ga, Ge and Sn), BEB on Hartree–Fock's levels is off by a mean of 1.54 Å² (20.6%), and it misses the limits that were set beforehand (20% in values, 50% in their differences, and 85% of those with the right sign). Its mean signed error is -9.8%, and its largest is 3.71 Å². Its differences between related molecules are 38% off, and 10 of the 11 that are clearly not zero have the right sign. On those 13, BEB on G₀W₀'s levels is off by 22.7%, and misses the limits too. On 7 more (alcohols, oxides of nitrogen and C2H2), which are too few to judge, the two are off by 12.5% and 20.6%, or 16.1% and 19.5% with a rough value for SiMe4.", "The rates, and the cross sections away from the peak, aren't checked.", "On 240 measured photoelectron bands up to 20 eV, of 50 small closed-shell molecules with no metal (matched in order), G₀W₀ is off by a mean of 0.24 eV (1.6%) and at most 1.0 eV, which passes the limit of 3% that was set beforehand. On 58 measured first bands of closed shells, many with heavy atoms, G₀W₀ is off by a mean of 0.15 eV (1.3%) and at most 0.5 eV, which passes the limit of 3% that was set beforehand. Radicals' aren't checked.", "On 16 measured polarisabilities (of hydrides, halides, three metallocenes and OsO4), ωB97M-V is off by a mean of 0.31 Å³ (3.6%), which passes the limit of 6% that was set beforehand, as do its trends. It had no case like this one, so this counts as unchecked."], "vertical_ionisation_energy_eV": {"ωB97M-V": 11.03, "PBE0-D3(BJ)": 10.52, "r²SCAN-D4": 10.24, "B2GP-PLYP-D3(BJ)": 10.88, "CCSD(T)": 11.19}, "Hartree–Fock_orbitals_[binding_eV,kinetic_eV,electrons]": [[11.9, 23.0, 4, "moved to the ionisation energy"], [12.3, 23.0, 4], [12.6, 22.4, 4], [14.0, 21.7, 4], [14.1, 17.6, 2], [16.6, 16.6, 6], [25.5, 10.2, 2], [29.1, 14.1, 6]], "BEB_cross_section_Å²": {"12 eV": 0.241, "15 eV": 2.14, "20 eV": 6.27, "30 eV": 11.7, "50 eV": 15.7, "70 eV": 16.3, "100 eV": 15.5, "200 eV": 11.8, "500 eV": 6.65, "1000 eV": 3.97}, "its_peak": {"eV": 67, "Å²": 16.3}, "BEB_rate_coefficient_for_Maxwellian_electrons_m³_per_s": {"kT = 2 eV": {"value": 2.9e-16, "with_the_methods'_highest_and_lowest_ionisation_energies": [2.7e-16, 3.8e-16]}, "kT = 3 eV": {"value": 2.9e-15, "with_the_methods'_highest_and_lowest_ionisation_energies": [2.8e-15, 3.4e-15]}, "kT = 5 eV": {"value": 2.1e-14, "with_the_methods'_highest_and_lowest_ionisation_energies": [2.1e-14, 2.3e-14]}, "kT = 10 eV": {"value": 1.2e-13, "with_the_methods'_highest_and_lowest_ionisation_energies": [1.1e-13, 1.2e-13]}}, "on_G₀W₀'s_levels": {"G₀W₀_levels_[binding_eV,kinetic_eV,electrons,make-up]": [[11.3, 23.3, 4, "84% Cl 3p"], [11.7, 23.2, 4, "98% Cl 3p"], [12.0, 22.5, 4, "98% Cl 3p"], [13.2, 21.6, 4, "88% Cl 3p"], [13.4, 17.4, 2, "49% Cl 3p, 27% P 3p"], [15.5, 15.7, 2, "48% Cl 3p, 20% P 3p"], [15.9, 16.8, 4, "48% H 1s, 47% P 3p"], [23.1, 10.3, 2, "56% P 3s, 34% H 1s"], [24.5, 14.8, 4, "86% Cl 3s"], [24.9, 13.1, 2, "82% Cl 3s"]], "BEB_cross_section_Å²": {"12 eV": 0.225, "15 eV": 2.63, "20 eV": 7.16, "30 eV": 13.1, "50 eV": 17.3, "70 eV": 17.7, "100 eV": 16.7, "200 eV": 12.6, "500 eV": 7.09, "1000 eV": 4.22}, "its_peak": {"eV": 65, "Å²": 17.8}, "BEB_rate_coefficient_for_Maxwellian_electrons_m³_per_s": {"kT = 2 eV": 3.4e-16, "kT = 3 eV": 3.4e-15, "kT = 5 eV": 2.4e-14, "kT = 10 eV": 1.3e-13}, "agreement": "Its first level, at 11.26 eV, is 2% above ωB97M-V's vertical ionisation energy without its spin–orbit shift. Its peak is 9% above that on Hartree–Fock's levels, and its rate at kT = 3 eV is 17% above theirs."}, "in_ωB97M-V": {"dipole_moment_D": 5.5, "mean_polarisability_Å³": 13.8}, "atoms_in_ωB97X-D3(BJ)_Å": "Al 0.000 0.000 0.000; Cl 1.426 -1.391 -0.675; Cl -1.204 0.923 -1.457; Cl -0.873 -0.355 1.880; P 1.477 1.871 0.569; H 2.445 1.639 1.558; H 2.267 2.395 -0.464; H 0.867 3.036 1.058", "run_times": ["ωB97X-D3(BJ) relaxations of a neutral species, with its vibrations, and its single points in four functionals and with spin–orbit coupling, and its ions at that structure, its Hartree–Fock orbitals and its dipole in small fields, in PySCF (8 atoms): 645 s on 4 vCPUs (AMD EPYC).", "ωB97X-D3(BJ) single points of a neutral and its cation, with the neutral's Hartree–Fock orbitals and G0W0 levels, in PySCF (8 atoms): 109 s on 4 vCPUs (Intel Xeon)."]}